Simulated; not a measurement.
{"material": "PtCoO₂ on Ge(001)", "family": "metallic compounds on silicon and germanium", "design": {"semiconductor": "Ge", "face": "(001)", "contact": "PtCoO2"}, "name": "PtCoO₂ on Ge(001)", "semiconductor": "Ge", "semiconductor_face": "(001)", "contact": "PtCoO2", "contact_structure": "delafossite", "contact_space_group": "R-3m", "spin": "none, so any magnetic order is left out", "terminating_element": null, "segregated_element": null, "method": "Periodic cells of alternating semiconductor and contact, each with two interfaces and its own orientation of the contact, which takes the strain. The learned potential PET-MAD chose each cell's endings and arrangement. Our DFT code then relaxed all but the semiconductor's middle in r²SCAN (PAW, 480 eV). A barrier joins r²SCAN's Fermi level to the bulk's HSE06 band edges through the electrostatic potential in that middle, with spin–orbit coupling in the valence edge. It and the interface energy are means of the cell's two interfaces. The interface energy is against the bulk semiconductor and the strained contact, whose strain energy is the learned potential's, at the chemical potentials given, which are in the middle of any range that is left free, and against the pure element for any added atoms. That with no reservoir has each cell at the potentials that favour it least, of those that the two crystals allow. A relaxation has settled once its forces are under 0.12 eV/Å and the next step promises under 0.03 eV, or once they are under 0.35 eV/Å and two steps have gained under 0.03 eV.", "check_against_measurements": {"summary": "This method failed its comparison with measurements on such contacts. Against published barriers of 12 compound contacts on Si and Ge, half of them sputtered nitrides and most with one reading, it was 0.30 eV off (root mean square). The difference between two contacts was 0.36 eV off, which is worse than the 0.26 eV of predicting none, and had the right sign in only 7 of 18 pairs that differ by 0.2 eV or more. Three of the nitrides, including the worst miss, had an amorphous layer at the interface, which the calculation lacks, but it fails without them too. SiGe and interface energies are unchecked. So these values are this method's, and aren't known to be a real contact's.", "properties": {}}, "known_limit": "In the comparison with measurements, six of the seven contacts on Ge whose electron barriers were calculated under 0.35 eV measure 0.49 to 0.60 eV. So a low calculated electron barrier on Ge, or a high one for holes, is probably not a real contact's.", "notes": ["every interface is clean and at 0 K; the search lets the outer 3 to 4 Å of each crystal mix, which for a reactive metal can take up most or all of the contact, as that may be only 11 Å thick", "the search is short and can miss the lowest arrangement, and the barriers have no image lowering or band bending", "the k-mesh is shifted to leave out the zone's centre, so states at a band's very edge aren't sampled; a negative barrier means that the Fermi level lies in the band, and its size is rough", "VASP supplied the band edges' small steps from the k-mesh to the true extrema, and the spin–orbit shift"], "caution": "Some of these results are doubtful; see the notes after them.", "electron_barrier_eV": 0.3, "hole_barrier_eV": 0.36, "hse06_band_gap_eV": 0.65, "interface_energy_J_per_m2": -1.7, "interface_energy_with_no_reservoir_J_per_m2": 0.6, "values_are": "means over the cells", "cells_without_a_result": 0, "barrier_standard_error_eV": 0.14, "barrier_standard_error_is": "from the 0.14 eV by which such a contact's cells usually scatter", "chemical_potentials_against_the_elements_eV": {"Ge": 0.0, "Pt": -1.44, "Co": -1.44, "O": -0.72}, "cells": [{"contact_face": "(0001)", "contact_strains_percent": [0.6, -3.2], "area_angstrom2": 80.5, "formula": "Co36Ge90O76Pt24", "electron_barrier_eV": 0.3, "hole_barrier_eV": 0.36, "interface_energy_J_per_m2": -1.7, "rough_electron_barriers_at_the_semiconductors_upper_and_lower_faces_from_the_field_in_its_middle_eV": [0.35, 0.24], "k_mesh": [6, 2, 1], "largest_force_eV_per_angstrom": 0.108, "relaxation_settled": true, "thickest_mixed_layer_angstrom": 2.4, "contact_atoms": 136, "contact_atoms_over_3.6_angstrom_from_the_semiconductors": 84, "structure_from_the_learned_potential": {"lattice_angstrom": [[4.013, 4.013, 0.0], [-12.04, 8.027, 0.0], [5.429, -1.361, 41.629]], "species": ["O", "O", "O", "O", "O", "O", "O", "O", "O", "O", "O", "O", "Co", "Co", "Co", "Co", "Co", "Co", "Co", "Co", "Co", "Co", "Co", "Co", "O", "O", "O", "O", "O", "O", "O", "O", "O", "O", "O", "O", "Ge", "Ge", "Ge", "Ge", "Ge", "O", "Ge", "Ge", "Ge", "Ge", "Ge", "O", "Ge", "Ge", "Ge", "Ge", "Ge", "Ge", "Ge", "Ge", "Ge", "Ge", "Ge", "Ge", "Ge", "Ge", "Ge", "Ge", "Ge", "Ge", "Ge", "Ge", "Ge", "Ge", "Ge", "Ge", "Ge", "Ge", "Ge", "Ge", "Ge", "Ge", "Ge", "Ge", "Ge", "Ge", "Ge", "Ge", "Ge", "Ge", "Ge", "Ge", "Ge", "Ge", "Ge", "Ge", "Ge", "Ge", "Ge", "Ge", "Ge", "Ge", "Ge", "Ge", "Ge", "Ge", "Ge", "Ge", "Ge", "Ge", "Ge", "Ge", "Ge", "Ge", "Ge", "Ge", "Ge", "Ge", "Ge", "Ge", "Ge", "Ge", "O", "Ge", "Ge", "Ge", "Ge", "Ge", "O", "Ge", "Ge", "Ge", "Ge", "Ge", "O", "O", "O", "O", "O", "O", "O", "O", "O", "O", "O", "O", "Co", "Co", "Co", "Co", "Co", "Co", "Co", "Co", "Co", "Co", "Co", "Co", "O", "O", "O", "O", "O", "O", "O", "O", "O", "O", "O", "O", "Pt", "Pt", "Pt", "Pt", "Pt", "Pt", "Pt", "Pt", "Pt", "Pt", "Pt", "Pt", "O", "O", "O", "O", "O", "O", "O", "O", "O", "O", "O", "O", "Co", "Co", "Co", "Co", "Co", "Co", "Co", "Co", "Co", "Co", "Co", "Co", "O", "O", "O", "O", "O", "O", "O", "O", "O", "O", "O", "O", "Pt", "Pt", "Pt", "Pt", "Pt", "Pt", "Pt", "Pt", "Pt", "Pt", "Pt", "Pt"], "cartesian_positions_angstrom": [[-11.707, 8.035, -16.59], [1.676, 4.712, -16.604], [-0.321, 2.69, -16.598], [-1.001, 5.382, -16.594], [-9.71, 10.033, -16.571], [-2.979, 3.36, -16.578], [-4.351, 8.733, -16.541], [-5.664, 4.058, -16.559], [-3.657, 6.046, -16.553], [-6.344, 6.711, -16.534], [-7.058, 9.369, -16.535], [-9.04, 7.394, -16.519], [2.774, 3.555, -15.634], [0.786, 1.577, -15.62], [0.165, 4.247, -15.621], [-5.892, 8.284, -15.579], [-2.521, 4.936, -15.605], [-1.888, 2.218, -15.612], [-6.578, 10.912, -15.579], [-0.531, 6.894, -15.6], [-5.231, 5.583, -15.57], [-3.169, 7.61, -15.572], [-7.911, 6.235, -15.543], [-8.603, 8.944, -15.541], [-6.744, 5.137, -14.632], [1.247, 3.113, -14.654], [0.597, 5.784, -14.647], [-2.065, 6.459, -14.627], [-5.454, 9.798, -14.591], [-1.357, 3.779, -14.62], [-8.127, 10.553, -14.583], [-4.731, 7.182, -14.551], [-0.725, 1.023, -14.566], [-7.464, 7.83, -14.519], [-4.066, 4.418, -14.541], [-10.273, 8.418, -14.461], [-11.735, 8.204, -13.194], [-1.321, 3.799, -12.782], [-4.872, 7.555, -12.745], [-3.783, 3.973, -12.748], [-7.274, 8.092, -12.68], [-3.705, 8.775, -12.256], [-0.571, 5.907, -11.853], [-7.905, 10.206, -11.607], [0.071, 2.103, -11.578], [-8.025, 6.215, -11.268], [-4.229, 5.806, -11.237], [0.96, 5.353, -11.098], [2.1, 2.116, -10.148], [-6.079, 10.119, -9.975], [-2.154, 6.08, -9.988], [-1.774, 1.871, -9.956], [-6.126, 6.003, -9.768], [-2.021, 4.001, -8.643], [-10.016, 8.136, -8.611], [-5.998, 8.095, -8.508], [2.088, 3.956, -8.492], [-2.067, 7.99, -8.446], [-0.011, 4.004, -7.176], [-3.992, 3.98, -7.135], [-8.03, 8.075, -7.13], [-11.977, 8.04, -7.096], [-4.043, 8.034, -7.029], [-0.001, 2.028, -5.691], [-8.029, 6.063, -5.677], [-8.012, 10.05, -5.673], [0.004, 5.994, -5.7], [-4.021, 5.986, -5.678], [-6.02, 10.033, -4.257], [-2.007, 6.02, -4.257], [-6.02, 6.02, -4.257], [2.007, 2.007, -4.257], [-2.007, 2.007, -4.257], [-10.033, 8.027, -2.838], [-2.007, 8.027, -2.838], [-6.02, 8.027, -2.838], [2.007, 4.013, -2.838], [-2.007, 4.013, -2.838], [-4.013, 8.027, -1.419], [0.0, 4.013, -1.419], [-4.013, 4.013, -1.419], [-8.027, 8.027, -1.419], [4.013, 4.013, -1.419], [-8.027, 6.02, 0.0], [0.0, 6.02, 0.0], [-4.013, 6.02, 0.0], [-8.027, 10.033, 0.0], [0.0, 2.007, 0.0], [-2.007, 6.02, 1.419], [2.007, 2.007, 1.419], [-2.007, 2.007, 1.419], [-6.02, 6.02, 1.419], [-6.02, 10.033, 1.419], [-2.007, 8.027, 2.838], [2.007, 4.013, 2.838], [-2.007, 4.013, 2.838], [-6.02, 8.027, 2.838], [-10.033, 8.027, 2.838], [0.0, 4.013, 4.257], [-8.027, 8.027, 4.257], [4.013, 4.013, 4.257], [-4.013, 4.013, 4.257], [-4.013, 8.027, 4.257], [-0.014, 6.036, 5.684], [-8.019, 10.021, 5.695], [-0.069, 2.004, 5.671], [-3.944, 6.015, 5.665], [-8.026, 6.024, 5.723], [-5.925, 5.988, 7.051], [1.945, 1.986, 7.039], [-2.07, 2.043, 7.144], [-6.035, 10.027, 7.17], [-1.976, 6.096, 7.162], [1.79, 3.954, 8.463], [-5.804, 7.935, 8.509], [-10.268, 8.072, 8.51], [-2.04, 4.1, 8.589], [-5.897, 4.101, 8.648], [-7.244, 7.389, 9.404], [3.744, 4.117, 9.822], [-3.866, 8.071, 10.069], [-0.082, 3.965, 10.066], [-3.924, 4.161, 10.155], [-8.65, 8.032, 10.311], [-6.494, 9.656, 10.746], [0.662, 6.013, 11.222], [-8.116, 10.2, 11.239], [-0.868, 1.931, 11.281], [-4.847, 9.914, 11.381], [-3.66, 6.201, 11.736], [-2.212, 6.473, 13.05], [-0.717, 1.256, 13.043], [-8.078, 10.509, 13.05], [0.534, 5.882, 13.076], [-4.713, 7.1, 13.111], [-6.781, 5.179, 13.141], [-1.427, 3.836, 13.134], [1.268, 3.19, 13.114], [-4.092, 4.58, 13.168], [-10.07, 8.528, 13.114], [-5.339, 9.856, 13.14], [-7.414, 7.839, 13.15], [-5.664, 4.061, 14.105], [-0.996, 5.374, 14.097], [-11.612, 8.096, 14.063], [1.718, 4.73, 14.079], [-6.321, 6.697, 14.11], [-9.656, 10.083, 14.074], [-2.96, 3.4, 14.12], [-0.269, 2.761, 14.11], [-6.955, 9.372, 14.107], [-8.953, 7.428, 14.116], [-4.252, 8.717, 14.151], [-3.647, 6.031, 14.272], [-0.519, 6.932, 15.082], [2.857, 3.629, 15.04], [0.186, 4.301, 15.072], [0.864, 1.595, 15.059], [-6.522, 10.968, 15.062], [-1.834, 2.265, 15.081], [-8.498, 8.967, 15.071], [-5.836, 8.261, 15.094], [-7.844, 6.261, 15.105], [-2.484, 4.902, 15.14], [-5.206, 5.561, 15.145], [-3.159, 7.598, 15.145], [2.847, 3.611, 17.057], [-6.521, 10.96, 17.067], [0.85, 1.592, 17.069], [-8.512, 8.953, 17.074], [-5.845, 8.269, 17.093], [-3.17, 7.602, 17.136], [-0.506, 6.934, 17.1], [-7.854, 6.265, 17.101], [-5.19, 5.579, 17.135], [-2.496, 4.916, 17.136], [0.179, 4.276, 17.088], [-1.837, 2.26, 17.087], [2.846, 3.601, 19.072], [-6.514, 10.954, 19.074], [0.839, 1.596, 19.076], [-8.522, 8.948, 19.076], [-5.842, 8.27, 19.097], [-3.171, 7.601, 19.13], [-0.5, 6.94, 19.118], [-7.852, 6.266, 19.099], [-5.176, 5.596, 19.128], [-2.506, 4.933, 19.13], [0.169, 4.268, 19.096], [-1.838, 2.264, 19.099], [-0.705, 1.13, 20.063], [-10.071, 8.49, 20.053], [1.303, 3.138, 20.065], [-8.064, 10.496, 20.052], [-5.391, 9.825, 20.064], [-6.728, 5.141, 20.094], [-4.05, 4.469, 20.107], [-7.396, 7.818, 20.064], [-4.721, 7.146, 20.095], [-2.042, 6.476, 20.108], [0.634, 5.81, 20.087], [-1.372, 3.802, 20.091], [-0.236, 2.67, 21.054], [-9.607, 10.035, 21.036], [1.768, 4.68, 21.054], [-11.614, 8.027, 21.032], [-8.946, 7.362, 21.033], [-6.274, 6.694, 21.054], [-3.592, 6.018, 21.087], [-6.939, 9.369, 21.033], [-4.268, 8.702, 21.059], [-5.599, 4.014, 21.084], [-2.915, 3.338, 21.077], [-0.907, 5.346, 21.078], [-9.602, 10.029, 23.045], [-6.936, 9.36, 23.036], [-11.624, 8.033, 23.036], [-8.949, 7.361, 23.03], [-6.276, 6.68, 23.053], [-3.6, 6.02, 23.096], [-0.912, 5.345, 23.086], [-4.273, 8.686, 23.056], [-5.618, 4.002, 23.083], [-2.928, 3.349, 23.082], [-0.242, 2.684, 23.062], [1.768, 4.681, 23.068]]}, "structure_relaxed_in_r2scan": {"lattice_angstrom": [[4.013, 4.013, 0.0], [-12.04, 8.027, 0.0], [5.421, -1.345, 41.607]], "species": ["O", "O", "O", "O", "O", "O", "O", "O", "O", "O", "O", "O", "Co", "Co", "Co", "Co", "Co", "Co", "Co", "Co", "Co", "Co", "Co", "Co", "O", "O", "O", "O", "O", "O", "O", "O", "O", "O", "O", "O", "Ge", "Ge", "Ge", "Ge", "Ge", "O", "Ge", "Ge", "Ge", "Ge", "Ge", "O", "Ge", "Ge", "Ge", "Ge", "Ge", "Ge", "Ge", "Ge", "Ge", "Ge", "Ge", "Ge", "Ge", "Ge", "Ge", "Ge", "Ge", "Ge", "Ge", "Ge", "Ge", "Ge", "Ge", "Ge", "Ge", "Ge", "Ge", "Ge", "Ge", "Ge", "Ge", "Ge", "Ge", "Ge", "Ge", "Ge", "Ge", "Ge", "Ge", "Ge", "Ge", "Ge", "Ge", "Ge", "Ge", "Ge", "Ge", "Ge", "Ge", "Ge", "Ge", "Ge", "Ge", "Ge", "Ge", "Ge", "Ge", "Ge", "Ge", "Ge", "Ge", "Ge", "Ge", "Ge", "Ge", "Ge", "Ge", "Ge", "Ge", "Ge", "O", "Ge", "Ge", "Ge", "Ge", "Ge", "O", "Ge", "Ge", "Ge", "Ge", "Ge", "O", "O", "O", "O", "O", "O", "O", "O", "O", "O", "O", "O", "Co", "Co", "Co", "Co", "Co", "Co", "Co", "Co", "Co", "Co", "Co", "Co", "O", "O", "O", "O", "O", "O", "O", "O", "O", "O", "O", "O", "Pt", "Pt", "Pt", "Pt", "Pt", "Pt", "Pt", "Pt", "Pt", "Pt", "Pt", "Pt", "O", "O", "O", "O", "O", "O", "O", "O", "O", "O", "O", "O", "Co", "Co", "Co", "Co", "Co", "Co", "Co", "Co", "Co", "Co", "Co", "Co", "O", "O", "O", "O", "O", "O", "O", "O", "O", "O", "O", "O", "Pt", "Pt", "Pt", "Pt", "Pt", "Pt", "Pt", "Pt", "Pt", "Pt", "Pt", "Pt"], "cartesian_positions_angstrom": [[-11.703, 8.036, -16.561], [1.685, 4.703, -16.586], [-0.315, 2.676, -16.574], [-0.994, 5.375, -16.577], [-9.708, 10.03, -16.556], [-2.97, 3.354, -16.556], [-4.344, 8.728, -16.536], [-5.657, 4.05, -16.547], [-3.658, 6.037, -16.532], [-6.339, 6.707, -16.523], [-7.052, 9.37, -16.529], [-9.036, 7.398, -16.506], [2.78, 3.548, -15.608], [0.794, 1.572, -15.589], [0.173, 4.239, -15.605], [-5.886, 8.285, -15.566], [-2.514, 4.934, -15.581], [-1.883, 2.206, -15.592], [-6.576, 10.911, -15.555], [-0.525, 6.885, -15.58], [-5.235, 5.576, -15.548], [-3.164, 7.606, -15.557], [-7.907, 6.23, -15.532], [-8.598, 8.948, -15.54], [-6.745, 5.136, -14.606], [1.253, 3.106, -14.622], [0.605, 5.774, -14.623], [-2.061, 6.456, -14.6], [-5.45, 9.798, -14.573], [-1.349, 3.769, -14.594], [-8.121, 10.549, -14.558], [-4.73, 7.184, -14.523], [-0.718, 0.997, -14.517], [-7.465, 7.834, -14.503], [-4.062, 4.406, -14.503], [-10.278, 8.402, -14.399], [-11.715, 8.214, -13.162], [-1.316, 3.838, -12.761], [-4.887, 7.556, -12.722], [-3.774, 3.963, -12.724], [-7.297, 8.069, -12.665], [-3.699, 8.745, -12.2], [-0.557, 5.913, -11.83], [-7.905, 10.195, -11.588], [0.053, 2.113, -11.57], [-8.032, 6.203, -11.257], [-4.237, 5.803, -11.232], [0.952, 5.314, -11.066], [2.085, 2.136, -10.136], [-6.071, 10.12, -9.956], [-2.158, 6.1, -9.984], [-1.785, 1.864, -9.946], [-6.133, 6.004, -9.76], [-2.035, 4.009, -8.648], [-10.021, 8.141, -8.613], [-6.0, 8.091, -8.5], [2.085, 3.966, -8.478], [-2.075, 7.998, -8.43], [-0.019, 4.001, -7.169], [-3.999, 3.983, -7.131], [-8.034, 8.076, -7.131], [-11.977, 8.04, -7.086], [-4.045, 8.036, -7.023], [-0.005, 2.026, -5.689], [-8.033, 6.063, -5.676], [-8.01, 10.045, -5.672], [0.004, 5.998, -5.701], [-4.025, 5.99, -5.678], [-6.02, 10.033, -4.257], [-2.007, 6.02, -4.257], [-6.02, 6.02, -4.257], [2.007, 2.007, -4.257], [-2.007, 2.007, -4.257], [-10.033, 8.027, -2.838], [-2.007, 8.027, -2.838], [-6.02, 8.027, -2.838], [2.007, 4.013, -2.838], [-2.007, 4.013, -2.838], [-4.013, 8.027, -1.419], [0.0, 4.013, -1.419], [-4.013, 4.013, -1.419], [-8.027, 8.027, -1.419], [4.013, 4.013, -1.419], [-8.027, 6.02, 0.0], [0.0, 6.02, 0.0], [-4.013, 6.02, 0.0], [-8.027, 10.033, 0.0], [0.0, 2.007, 0.0], [-2.007, 6.02, 1.419], [2.007, 2.007, 1.419], [-2.007, 2.007, 1.419], [-6.02, 6.02, 1.419], [-6.02, 10.033, 1.419], [-2.007, 8.027, 2.838], [2.007, 4.013, 2.838], [-2.007, 4.013, 2.838], [-6.02, 8.027, 2.838], [-10.033, 8.027, 2.838], [0.0, 4.013, 4.257], [-8.027, 8.027, 4.257], [4.013, 4.013, 4.257], [-4.013, 4.013, 4.257], [-4.013, 8.027, 4.257], [-0.011, 6.039, 5.685], [-8.017, 10.017, 5.692], [-0.062, 2.001, 5.669], [-3.946, 6.015, 5.663], [-8.015, 6.024, 5.717], [-5.922, 6.005, 7.06], [1.948, 1.979, 7.034], [-2.064, 2.031, 7.144], [-6.025, 10.023, 7.167], [-1.973, 6.089, 7.163], [1.796, 3.942, 8.456], [-5.797, 7.941, 8.524], [-10.26, 8.063, 8.5], [-2.021, 4.086, 8.567], [-5.912, 4.105, 8.635], [-7.273, 7.381, 9.328], [3.756, 4.092, 9.816], [-3.861, 8.073, 10.099], [-0.075, 3.966, 10.072], [-3.916, 4.136, 10.122], [-8.646, 8.03, 10.288], [-6.47, 9.619, 10.726], [0.69, 6.005, 11.201], [-8.093, 10.165, 11.214], [-0.854, 1.923, 11.244], [-4.842, 9.939, 11.359], [-3.685, 6.166, 11.741], [-2.229, 6.47, 12.999], [-0.713, 1.269, 13.006], [-8.076, 10.507, 13.02], [0.536, 5.891, 13.045], [-4.718, 7.094, 13.094], [-6.78, 5.187, 13.138], [-1.427, 3.846, 13.115], [1.265, 3.193, 13.093], [-4.094, 4.603, 13.131], [-10.069, 8.533, 13.097], [-5.333, 9.859, 13.118], [-7.408, 7.836, 13.142], [-5.663, 4.072, 14.092], [-0.998, 5.38, 14.077], [-11.607, 8.103, 14.041], [1.717, 4.732, 14.058], [-6.32, 6.702, 14.113], [-9.659, 10.087, 14.062], [-2.956, 3.413, 14.101], [-0.269, 2.767, 14.095], [-6.958, 9.372, 14.095], [-8.953, 7.434, 14.109], [-4.253, 8.724, 14.143], [-3.646, 6.038, 14.254], [-0.518, 6.939, 15.062], [2.861, 3.635, 15.025], [0.183, 4.309, 15.06], [0.861, 1.6, 15.051], [-6.525, 10.969, 15.05], [-1.84, 2.269, 15.058], [-8.503, 8.971, 15.066], [-5.835, 8.267, 15.09], [-7.849, 6.264, 15.105], [-2.483, 4.908, 15.125], [-5.203, 5.56, 15.14], [-3.152, 7.605, 15.132], [2.847, 3.619, 17.045], [-6.523, 10.968, 17.058], [0.852, 1.594, 17.058], [-8.51, 8.957, 17.067], [-5.846, 8.278, 17.09], [-3.168, 7.609, 17.124], [-0.505, 6.938, 17.085], [-7.853, 6.266, 17.098], [-5.187, 5.582, 17.125], [-2.492, 4.922, 17.117], [0.18, 4.282, 17.072], [-1.838, 2.268, 17.069], [2.845, 3.604, 19.059], [-6.516, 10.957, 19.065], [0.839, 1.599, 19.064], [-8.524, 8.952, 19.069], [-5.844, 8.276, 19.092], [-3.173, 7.604, 19.118], [-0.5, 6.942, 19.099], [-7.854, 6.27, 19.094], [-5.177, 5.602, 19.118], [-2.506, 4.936, 19.112], [0.17, 4.27, 19.079], [-1.837, 2.265, 19.08], [-0.707, 1.134, 20.054], [-10.073, 8.494, 20.048], [1.302, 3.141, 20.056], [-8.066, 10.501, 20.047], [-5.393, 9.83, 20.061], [-6.728, 5.145, 20.087], [-4.05, 4.472, 20.093], [-7.398, 7.824, 20.062], [-4.722, 7.15, 20.089], [-2.042, 6.479, 20.095], [0.634, 5.813, 20.073], [-1.372, 3.805, 20.076], [-0.24, 2.675, 21.048], [-9.612, 10.04, 21.035], [1.765, 4.684, 21.049], [-11.618, 8.033, 21.03], [-8.95, 7.367, 21.033], [-6.276, 6.697, 21.054], [-3.592, 6.019, 21.081], [-6.943, 9.375, 21.034], [-4.27, 8.705, 21.057], [-5.598, 4.015, 21.076], [-2.917, 3.341, 21.066], [-0.908, 5.349, 21.068], [-9.6, 10.035, 23.044], [-6.935, 9.366, 23.036], [-11.628, 8.041, 23.034], [-8.951, 7.371, 23.029], [-6.276, 6.69, 23.053], [-3.6, 6.032, 23.086], [-0.91, 5.351, 23.076], [-4.274, 8.693, 23.051], [-5.62, 4.011, 23.074], [-2.931, 3.358, 23.071], [-0.244, 2.694, 23.056], [1.768, 4.686, 23.063]]}}], "notes_on_the_results": {"notes": ["at electron barriers under 0.28 eV the Fermi level is inside r²SCAN's own conduction band, whose electrons may hold the barrier up", "in its cell the two crystals have mixed, so the interface isn't abrupt: the barrier there is that of the mixed layer found, and not of the contact's own crystal and face, and the interface energy includes the heat of that reaction, as far as this thin cell and short search let it go", "the search could add or remove atoms at the chemical potentials given, as if from a reservoir, and the interface energy includes what that gained; had the two crystals been their only source, with pure elements left over, the same cells would give 0.60 J/m², or less if those elements reacted in turn"]}, "run_times": ["structure search with the learned potential PET-MAD, 3 runs (226 to 270 atoms): 1,014 to 1,362 s each on 16 vCPUs (AMD EPYC).", "r²SCAN relaxation in our DFT code (226 atoms): 322 s on 16 vCPUs (AMD EPYC).", "r²SCAN single point in our DFT code (226 atoms): 862 s on 60 vCPUs (AMD EPYC)."]}